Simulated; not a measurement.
{"formula": "SrLa4Pt4", "space_group": "I4/m", "property": "plasma frequency and Fermi velocity", "method": {"name": "r²SCAN", "program": "The DFT code and BoltzTraP2 26.3.1", "known_error": "In our tests on 28 metals, its plasma frequencies missed the measured ones by 13% in the median and were mostly too high, most of all in the magnets Fe and FeSn, at 1.7 and 2.6 times the measured."}, "notes": ["BoltzTraP2 interpolated the bands from 791 irreducible k-points. The sums over the Fermi surface are at 300 K, without spin–orbit coupling. The plasma frequency is Drude's, unscreened. All electrons are taken to have one mean free path λ, which isn't calculated. Correlations that make electrons heavier are left out."], "values": {"plasma_frequency_eV": 3.08, "rms_fermi_velocity_1e5_m_per_s": 4.02, "resistivity_times_mean_free_path_1e-16_ohm_m2": 22.4, "lowest_plasma_frequency_eV": 2.53, "highest_plasma_frequency_eV": 3.96, "resistivity_times_mean_free_path_along_best_axis_1e-16_ohm_m2": 13.6, "resistivity_times_mean_free_path_along_worst_axis_1e-16_ohm_m2": 33.1}, "structure": {"cell": {"a": 9.663, "c": 5.933}, "sites": [["Sr", "2a", 0, 0, 0], ["La", "8h", 0.1793, 0.3896, 0], ["Pt", "8h", 0.111, 0.6927, 0]], "relaxed_in": "r²SCAN", "starting_structure": "a calculated one from the Alexandria database"}, "ground_state": {"method": "r²SCAN", "program": "dft", "energy_above_hull_meV_per_atom": 31, "magnetic_order": "none"}, "notes_on_the_results": {"notes": ["The plasma frequency is 2.53 eV in the ab plane and 3.96 along c, with a root mean square of 3.08. On their own k-mesh, these sums have 0.69 states per eV and atom at the Fermi level.", "The resistivity times λ is 33.1 × 10⁻¹⁶ Ω m² in the ab plane and 13.6 along c, with a harmonic mean of 22.4."]}, "run_times": {"this_property": ["r²SCAN single point with band energies (9 atoms, 160 k-points, bands at 42 k-points): 26 s on 4 vCPUs (AMD EPYC).", "r²SCAN single point with band energies, 6 runs (9 atoms, 160 k-points): from 17 s (bands at 112 k-points) to 37 s (bands at 320 k-points) on 16 vCPUs (AMD EPYC), summing to 2.8 min.", "BoltzTraP2, band interpolation and Boltzmann transport, 4 runs (9 atoms, 6 bands): from 2 s (42 irreducible k-points) to 5 s (791 irreducible k-points) on 4 vCPUs (Intel Xeon), summing to 14 s.", "Together these used 47 vCPU-minutes."]}}